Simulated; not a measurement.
{"formula": "SrPdP2", "space_group": "Cmcm", "property": "orbital make-up of the electronic states", "method": {"name": "r²SCAN, with Löwdin's projections of the states", "program": "our DFT code", "known_error": "In our tests on 61 crystals, our DFT code and VASP agreed within 0.05 eV on a centre and 1 point on a share nine times in ten, but another choice of orbitals often changes a share by 10 to 60% of itself, and typically moves a centre by 0.1 eV, or by 0.3 for an early metal's d and 0.7 for a metal's p."}, "notes": ["Our DFT code projects the states on free atoms' orbitals, made orthogonal by Löwdin's method, and our own script averages over energy, so counts and shares are approximate.", "A shell's centre is the mean energy of the middle 80% of its filled states, over all its element's atoms, and its marks are the means around their 10% and 90% points. Its count includes its share of the bonds, so a formally empty shell has one too.", "Energies are from the Fermi level, and states are counted down to −12 eV, or −17 for P 3p. A shell may have gaps between its marks, so its centre is a mean and needn't be a level. Weight in a distant band can pull a mark far out, and the centre too.", "Densities of states are of both spins, and are converged to about 5%, except beside narrow peaks and in dips. Those at the Fermi level are averaged over about 0.1 eV, so beside a steep edge they take in its tail.", "The rest of the states lies in shells that aren't named, such as most elements' outer s, or in no orbital, as between the atoms. Most metals' empty p shells aren't projected on, so their neighbours' counts and shares take in part of that weight.", "The empty d shell of Sr is projected on for the shares, and not for the counts.", "The d shell of Sr is wide enough to take in part of the neighbours' states, so its weight at the Fermi level can be too high."], "structure": {"cell": {"a": 4.434, "b": 16.308, "c": 4.351}, "sites": [["Sr", "4c", 0, 0.105, 0.25], ["Pd", "4c", 0, 0.3161, 0.25], ["P", "4c", 0, 0.4674, 0.25], ["P", "4c", 0, 0.7501, 0.25]], "relaxed_in": "r²SCAN", "starting_structure": "a calculated one from the Alexandria database"}, "values": {"filled_shells": {"Pd 4d": {"electrons_per_atom": 9.2, "centre_eV": -3.95, "lower_mark_eV": -5.8, "upper_mark_eV": -1.8}, "P 3p": {"electrons_per_atom": 3.9, "centre_eV": -3.56, "lower_mark_eV": -6.7, "upper_mark_eV": -0.8}}, "states_at_the_fermi_level_per_eV_per_atom": 0.3, "mean_states_per_eV_per_atom_in_ranges_from_the_fermi_level": {"−1.5 to 0 eV": 0.45, "−0.3 to 0 eV": 0.35, "0 to 0.3 eV": 0.26, "0 to 1.5 eV": 0.29}, "shares_at_the_fermi_level_percent": {"P 3p": 55, "Pd 4d": 22, "Sr 4d": 11, "the rest": 12}, "states_at_the_fermi_level_per_eV_per_atom_of_its_element": {"Sr 4d": 0.14, "Pd 4d": 0.26, "P 3p": 0.33}}, "ground_state": {"method": "r²SCAN", "program": "our DFT code", "energy_above_hull_meV_per_atom": 69, "magnetic_order": "none"}, "notes_on_the_results": {"notes": ["Within 1.5 eV of the Fermi level the density of states, per eV and atom and averaged over about 0.1 eV, is highest (0.64) at the lower end of that range. Within 1.5 eV of the Fermi level it is lowest (0.23) at +1.40 eV."]}, "run_times": {"this_property": ["Our DFT code, r²SCAN single point with density of states, 2 runs (8 atoms, 8×8×8 k-mesh, 15×15×15 k-mesh for the density of states): 25 to 29 s each on 16 vCPUs (AMD EPYC).", "Of these, the runs added for the analysis of the shells (methods run: r²SCAN) used 7.7 vCPU-minutes.", "Of these, the runs added for the analysis of the Fermi level (methods run: r²SCAN) used 6.7 vCPU-minutes.", "A calculation may also rest on runs that weren't added for it."]}}